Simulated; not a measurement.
{"formula": "Hf3Ti4As4", "space_group": "Immm", "property": "electric field gradients and quadrupole couplings", "method": {"name": "r²SCAN", "program": "dft", "known_error": "In our tests on 74 crystals, 83 quadrupole couplings of various elements lay typically 10% from the measured ones, and within 25% four times in five, though small ones can be far off."}, "notes": ["The gradients are for atoms at rest. Vzz is the tensor's principal value of largest size. A coupling is the size of eQVzz/h, for the isotope's tabulated quadrupole moment Q (Stone, IAEA, INDC(NDS)-0833, 2021). A site's number counts its element's sites in the structure's order.", "Spin–orbit coupling is left out, which can move the gradients at and beside Hf. In our tests it moved some heavy elements' by next to nothing, and Bi's in Bi₂Se₃ by over half."], "caution": "Some of these results are doubtful; see the notes after them.", "values": {"sites": {"Hf1": {"Vzz_1e21_V_per_m2": 14.6, "asymmetry": 0.07, "isotope": "177Hf", "quadrupole_coupling_size_MHz": 1192, "highest_NQR_line_MHz": 255}, "Hf2": {"Vzz_1e21_V_per_m2": -13.5, "asymmetry": 0.2, "isotope": "177Hf", "quadrupole_coupling_size_MHz": 1098, "highest_NQR_line_MHz": 234}, "Ti": {"Vzz_1e21_V_per_m2": -2.31, "asymmetry": 0.41, "isotope": "49Ti", "quadrupole_coupling_size_MHz": 13.8, "highest_NQR_line_MHz": 2.91}, "As1": {"Vzz_1e21_V_per_m2": 5.39, "asymmetry": 0.87, "Vzz_axis": "along b", "isotope": "75As", "quadrupole_coupling_size_MHz": 40.5, "highest_NQR_line_MHz": 22.7}, "As2": {"Vzz_1e21_V_per_m2": 6.54, "asymmetry": 0.75, "Vzz_axis": "along c", "isotope": "75As", "quadrupole_coupling_size_MHz": 49.2, "highest_NQR_line_MHz": 26.8}}}, "structure": {"cell": {"a": 3.534, "b": 7.665, "c": 14.205}, "sites": [["Hf", "2a", 0, 0, 0], ["Hf", "4j", 0.5, 0, 0.3911], ["Ti", "8l", 0, 0.3106, 0.3291], ["As", "4h", 0, 0.2046, 0.5], ["As", "4i", 0, 0, 0.2464]], "relaxed_in": "r²SCAN", "starting_structure": "a calculated one from the Alexandria database"}, "ground_state": {"method": "r²SCAN", "program": "dft", "energy_above_hull_meV_per_atom": 97, "magnetic_order": "none"}, "notes_on_the_results": {"notes": ["By Löwdin's projections, As1's p orbital along the axis of Vzz holds 1.24 electrons, and the two across it 1.29 each on average; As2's p orbital along the axis of Vzz holds 1.27 electrons, and the two across it 1.31 each on average. These counts move charge from anions to cations, so they compare only between sites with like neighbours, and to about 0.03 electron. In our tests an imbalance of under 0.2 electron followed the gradient poorly.", "At Hf1, Hf2 and Ti, a coarser mesh of k-points may change the gradient by up to a quarter, or by 0.04 × 10²¹ V/m² where it is small.", "Where the asymmetry is near 1, Vzz's sign and axis say little."]}, "run_times": {"this_property": ["r²SCAN single point with electric field gradients, 2 runs (11 atoms): 23 s (540 k-points) and 41 s (1,080 k-points) on 16 vCPUs (Intel Xeon).", "r²SCAN single point (11 atoms, 540 k-points): 13 s on 16 vCPUs (AMD EPYC).", "Together these used 21 vCPU-minutes."]}}